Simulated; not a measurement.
{"formula": "Cs2KTiF6", "space_group": "Immm", "property": "surface energy and band edges", "of": {"face": "(0 0 1)", "terminations": ["KTiF4, with F at 2.01 Å beneath it as cut", "F, with 2 Cs at 0.28 Å beneath it as cut"]}, "method": {"name": "r²SCAN+U (U = 1.4 eV on Ti) on a slab, with HSE06 for the band edges that are marked so", "program": "dft", "known_error": "Magnets with a gap are untested, and on ten faces of other crystals ionisation energies were on average 0.8 eV too low in r²SCAN and 0.4 eV off in HSE06, and up to 1.7 and 1.1 too low. No slab in those tests had a U."}, "notes": ["The slab was started in the crystal's magnetic order, and no other was tried at the face.", "The moments are sizes, for each element's outermost atoms, however deep those lie. Each is within a sphere whose radius is about 0.4 of its atom's shortest bond, so a change in that bond at the face changes the value by that alone.", "The cut breaks 19.4 Cs–F (3.23 to 3.25 Å), 2.4 K–F (2.57 Å) and 2.4 Ti–F (2.01 Å) bonds per nm², for the two new faces together.", "The slab's two sides differ, so its energy and stress are their means, and any pair of numbers is in the order of the terminations.", "The slab is bare and stoichiometric. A learned potential (PET-OMat) chose its cut and starting positions, from which r²SCAN+U relaxed it, with its middle held. A reconstruction may have been missed.", "The remaining notes are on the crystal's structure and ground state.", "In our tests on five chlorides and bromides, the gap in r²SCAN with a U was up to 1.5 eV too narrow. We have tested no fluoride, whose gap may be several eV too narrow.", "r²SCAN+U can choose the wrong magnetic order, or give one to a crystal that really has none.", "A U can give moments to a compound with one d electron that really has none, as it does the metal SrVO₃, and VO₂, whose ions really pair.", "With a U, an order of the d orbitals can distort a crystal far more than it really does."], "caution": "Some of these results are doubtful; see the notes after them.", "values": {"mean_surface_energy_J_per_m2": 0.42, "ionisation_energy_eV": [3.17, 2.64], "electron_affinity_eV": [1.19, 0.67], "ionisation_energy_hse06_eV": [3.82, 3.3], "electron_affinity_hse06_eV": [0.56, 0.04], "mean_tensile_surface_stress_averaged_over_directions_N_per_m": 0.4, "outer_atoms_move_out_from_slab_middle_A": [{"F": {"least": -0.22, "greatest": 0.14}, "K": 0.15, "Ti": -0.2}, {"F": -0.04}], "moment_within_spheres_of_topmost_atoms_μB": [{"Ti": 0.69}, {"Ti": 0.72}], "their_moment_within_spheres_in_the_crystal_μB": [{"Ti": 0.72}, {"Ti": 0.72}]}, "structure": {"cell": {"a": 6.371, "b": 6.472, "c": 9.158}, "sites": [["Cs", "4i", 0, 0, 0.2513], ["K", "2b", 0, 0.5, 0.5], ["Ti", "2d", 0.5, 0, 0.5], ["F", "4j", 0.5, 0, 0.2803], ["F", "8n", 0.2142, 0.2798, 0]], "relaxed_in": "r²SCAN+U (U = 1.4 eV on Ti)", "starting_structure": "a measured one from the Crystallography Open Database", "slab": {"atoms": 50, "thickness_A": 22.9, "surface_cell": {"a": 6.37, "b": 6.47, "gamma": 90.0}}}, "ground_state": {"method": "r²SCAN+U", "program": "dft", "energy_above_hull_meV_per_atom": 0, "magnetic_order": "ferromagnetic", "kind_of_order_is_decided_in_this_method": false}, "notes_on_the_results": {"notes": ["In HSE06 the crystal and the slab may have their open shells in different states, so its band edges are less sure.", "In the slab's middle, the orbitals that have a U started from the crystal's own filling. Near its faces they went on from a thinner slab's, which had started from that too. The free atoms were slightly shaken. Some or all of the outer Ti ions ended in another filling than the crystal's. The outer ions' other fillings weren't searched, and one may lie lower.", "Another cut of this face, which the learned potential puts about as low or lower, wasn't calculated to the end or failed a check.", "The remaining notes are on the crystal's structure and ground state.", "The crystal's relaxation began in space group Fm-3m with 10 atoms in the primitive cell, and didn't keep that symmetry.", "The magnetic order is undecided, since the lowest states are too close to rank with confidence."]}, "run_times": {"this_property": ["The learned potential PET-OMat, first guess at the structure, which DFT may not use (10 atoms): 10 s on 4 vCPUs (AMD EPYC).", "The learned potential PET-OMat, screening and relaxations of candidate slabs, 3 runs (at most 96 atoms): from 59 s (1 face) to 4.5 min (12 faces) on 16 vCPUs (AMD EPYC), summing to 7.4 min.", "r²SCAN+U relaxation in a fixed cell, 11 runs (spin-polarised): from 23 s (10 atoms, 96 k-points, 5 steps) to 4.6 min (30 atoms, 9 k-points, cell with vacuum, 10 steps) on 16 vCPUs (AMD EPYC), summing to 26 min.", "r²SCAN+U single point, 14 runs (spin-polarised): from 11 s (20 atoms, 40 k-points) to 84 s (50 atoms, 16 k-points, cell with vacuum) on 16 vCPUs (AMD EPYC), summing to 11 min.", "r²SCAN+U single point (10 atoms, 96 k-points, spin-polarised): 14 s on 4 vCPUs (AMD EPYC).", "r²SCAN+U single point with band energies, 4 runs (spin-polarised, cell with vacuum): from 1.9 min (50 atoms, 16 k-points, bands at 20 k-points) to 3.1 min (60 atoms, 8 k-points, bands at 17 k-points) on 16 vCPUs (AMD EPYC), summing to 10 min.", "r²SCAN+U single point with band energies (10 atoms, 48 k-points, bands at 1 k-point, spin-polarised): 9 s on 4 vCPUs (AMD EPYC).", "HSE06 single point with band energies (10 atoms, 48 k-points, bands at 1 k-point, spin-polarised): 18 s on 16 vCPUs (AMD EPYC).", "HSE06 single point, with its SCF unconverged, 2 runs (40 atoms, 4 k-points, spin-polarised, cell with vacuum): 7.8 to 8.2 min each on 16 vCPUs (AMD EPYC).", "HSE06 single point, 3 runs (4 k-points, spin-polarised, cell with vacuum): from 14 min (30 atoms) to 60 min (40 atoms) on 16 vCPUs (AMD EPYC), summing to 2.1 h.", "Together these used 53 vCPU-hours.", "These runs were for 4 cuts of its faces together."]}}